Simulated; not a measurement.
{"formula": "NaCu2MnCl6", "space_group": "C2/c", "property": "magnetic ground state among collinear orders", "method": {"name": "r²SCAN+U (U = 1.7 eV on Mn)", "program": "dft", "known_error": "On oxides and halides with a U in our tests, it told rightly whether a magnet has a net moment or is an antiferromagnet in 158 of 184, missed measured ordered moments by 0.3 μB on average, and gave an order to 10 of 11 that really have none. Its competing phases and elements may have used any of our builds. Put on one zero, their energies agreed within 0.13 meV per atom in nine of ten, but about one magnetic run in fifty ended in another state."}, "notes": ["The moments are spins alone, and a site's is that within a sphere whose radius is about 0.4 of its atom's shortest bond.", "A label such as Cl3 counts that element's sites, in the structure's order.", "The polarisation is averaged over about 0.1 eV.", "r²SCAN binds monovalent Cu in halides too weakly against divalent Cu and the metal, by 0.3 to 0.5 eV for each Cu atom in our tests against measurement. So it makes the real CuCl, CuBr and CuI unstable, and halides with less Cu too stable."], "caution": "Some of these results are doubtful; see the notes after them.", "structure": {"cell": {"a": 11.882, "b": 11.583, "c": 6.549, "beta": 99.02}, "sites": [["Na", "4e", 0, 0.0873, 0.25], ["Cu", "8f", 0.1786, 0.4144, 0.296], ["Mn", "4e", 0, 0.7365, 0.25], ["Cl", "8f", 0.116, 0.2612, 0.0938], ["Cl", "8f", 0.1243, 0.1003, 0.6392], ["Cl", "8f", 0.1326, 0.4158, 0.6212]], "relaxed_in": "r²SCAN+U (U = 1.7 eV on Mn)", "starting_structure": "a calculated one from the Alexandria database"}, "values": {"magnetic_order": "ferrimagnetic", "kind_of_order_is_decided_in_this_method": true, "net_moment_μB_per_formula_unit": 4.0, "magnetisation_T": 0.21, "site_moments_μB": {"Cu": -0.32, "Mn": 4.39, "Cl3": -0.03}, "spin_polarisation_at_fermi_level_percent": 100, "whole_band_gap_of_the_insulating_spin_eV": 3.87, "list_of_orders": [{"order": "parallel spins on Mn with Cu opposed", "energy_meV_per_magnetic_atom": 0}, {"order": "spins opposed in none of the Mn–Mn pairs at 6.33 Å and half at 6.38 Å", "energy_meV_per_magnetic_atom": 32}, {"order": "spins opposed in all of the Mn–Mn pairs at 6.33 Å and none at 6.38 Å", "energy_meV_per_magnetic_atom": 37}, {"order": "spins opposed in all of the Mn–Mn pairs at 6.33 Å and half at 6.38 Å", "energy_meV_per_magnetic_atom": 65}]}, "ground_state": {"method": "r²SCAN+U", "program": "dft", "energy_above_hull_meV_per_atom": 34}, "notes_on_the_results": {"notes": ["By their coarse meshes of k-points, the list's energies can be several meV off.", "This is the lowest state found from ten collinear starts. The list's distances and energies, per Mn, are from rougher runs with fewer k-points, on the structure relaxed from parallel spins. With the two compared states relaxed and with the full k-points, the best other state of short period whose large spins aren't parallel (spins opposed in all of the pairs at 6.33 Å and none at 6.38 Å) lies 28 meV per Mn higher. An order that turns over less often, as with two layers up and two down, or unevenly, as with one spin in four, lies closer to parallel spins, at +17.6 meV per Mn with the full k-points, but isn't counted as the best other state. The list leaves out further states, from +66 up.", "The electrons with a U may settle in several states, and this is the lowest that a search found in this cell.", "It is a half-metal, with its gap in the minority spin.", "The crystal comes out as a metal with its U, which suits insulators: a U favours moments, and an order of charges or orbitals that would open a gap can be missed."]}}